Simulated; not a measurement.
{"formula": "ClF3", "space_group": "Pnma", "property": "orbital make-up of the electronic states", "method": {"name": "r²SCAN+rVV10, with Löwdin's projections of the states", "program": "our DFT code", "known_error": "In our tests on 61 crystals, our DFT code and VASP agreed within 0.05 eV on a centre and 1 point on a share nine times in ten, but another choice of orbitals often changes a share by 10 to 60% of itself, and typically moves a centre by 0.1 eV, or by 0.3 for an early metal's d and 0.7 for a metal's p."}, "notes": ["Our DFT code projects the states on free atoms' orbitals, made orthogonal by Löwdin's method, and our own script averages over energy, so counts and shares are approximate.", "A shell's centre is the mean energy of the middle 80% of its filled states, over all its element's atoms, and its marks are the means around their 10% and 90% points. Its count includes its share of the bonds, so a formally empty shell has one too.", "What a shell has below the lowest energy that is counted, as in the 2s bands of N, O and F, is left out, so its count can be short.", "Energies are from the valence-band top, and states are counted down to −12 eV. A shell may have gaps between its marks, so its centre is a mean and needn't be a level. Weight in a distant band can pull a mark far out, and the centre too.", "The shares of the highest filled and the lowest empty state are means over any states that are degenerate with them. Those within 0.3 eV can differ, since a flatter band nearby can outweigh that state.", "The rest of the states lies in shells that aren't named, such as most elements' outer s, or in no orbital, as between the atoms.", "The remaining notes are on the crystal's structure and ground state.", "In a crystal of molecules, the gap in r²SCAN+rVV10 was typically 35 to 45% narrower than by G₀W₀ in our tests."], "structure": {"cell": {"a": 8.472, "b": 6.02, "c": 4.336}, "sites": [["Cl", "4c", 0.16, 0.25, 0.1109], ["F", "4c", 0.0432, 0.25, 0.4044], ["F", "8d", 0.1525, 0.5376, 0.1283]], "relaxed_in": "r²SCAN+rVV10", "starting_structure": "a calculated one from the Materials Project"}, "values": {"filled_shells": {"Cl 3p": {"electrons_per_atom": 3.4, "centre_eV": -4.68, "lower_mark_eV": -7.7, "upper_mark_eV": -0.2}, "F 2p": {"electrons_per_atom": 5.3, "centre_eV": -3.45, "lower_mark_eV": -7.3, "upper_mark_eV": -1.4}}, "shares_within_0.3_eV_of_the_valence_band_top_percent": {"F 2p": 50, "Cl 3p": 50, "the rest": 1}, "shares_within_0.3_eV_of_the_conduction_band_bottom_percent": {"Cl 3p": 52, "F 2p": 37, "the rest": 12}, "shares_of_the_highest_filled_state_percent": {"Cl 3p": 51, "F 2p": 48, "the rest": 1}, "shares_of_the_lowest_empty_state_percent": {"Cl 3p": 52, "F 2p": 36, "the rest": 12}}, "ground_state": {"method": "r²SCAN+rVV10", "program": "our DFT code", "energy_above_hull_meV_per_atom": 0, "magnetic_order": "none"}, "run_times": {"this_property": ["Our DFT code, r²SCAN+rVV10 single point with density of states (16 atoms, 72 k-points, 819-point k-mesh for the density of states): 15 s on 16 vCPUs (AMD EPYC)."]}}